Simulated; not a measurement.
{"formula": "Ba6Si5N2", "space_group": "Pmmn", "property": "band gap", "method": {"name": "HSE06, without phonons or spin–orbit coupling", "program": "dft", "known_error": "In our tests HSE06 closed several narrow gaps, of up to 0.3 eV, and an optical one of 0.75 eV. A zero can also be false where the real crystal has a lower symmetry."}, "notes": ["The calculation keeps the crystal's symmetry, so it could miss a gap that needs orbitals or charges to order, or atoms to pair."], "structure": {"origin_choice": 2, "cell": {"a": 4.097, "b": 18.849, "c": 9.63}, "sites": [["Ba", "2a", 0.25, 0.25, 0.2475], ["Ba", "2b", 0.25, 0.75, 0.3554], ["Ba", "4e", 0.25, 0.0664, 0.6125], ["Ba", "4e", 0.25, 0.6105, 0.0328], ["Si", "2a", 0.25, 0.25, 0.8944], ["Si", "4e", 0.25, 0.0603, 0.2463], ["Si", "4e", 0.25, 0.6151, 0.6571], ["N", "4e", 0.25, 0.1734, 0.7936]], "relaxed_in": "r²SCAN", "starting_structure": "a guess, made by putting other elements into another crystal's structure, and relaxing or resizing it with learned potentials"}, "values": {"band_gap_eV": 0.0}, "ground_state": {"method": "r²SCAN", "program": "dft", "energy_above_hull_meV_per_atom": 83, "band_gap_eV": 0.0, "magnetic_order": "none"}, "run_times": {"this_property": ["HSE06 single point with band energies (26 atoms, 18 k-points, bands at 8 k-points): 39 s on 32 vCPUs (Intel Xeon)."]}}